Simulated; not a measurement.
{"formula": "BaAg2F4", "space_group": "I4_1/a", "property": "spin–orbit splittings at the band edges", "method": {"name": "r²SCAN with spin–orbit coupling", "program": "dft", "known_error": "In our tests on 11 semiconductors with no atom heavier than tellurium, r²SCAN's split-off energies were typically 5% under the measured ones (in Carrier and Wei, arXiv:cond-mat/0403409), while its gaps are usually too narrow, and its spin splittings have had only one test against measurement (Sakano et al., arXiv:1205.3005)."}, "notes": ["The bands, and so the gap, were made self-consistent with spin–orbit coupling, with no atom moved.", "The crystal has an inversion, which with time reversal keeps every level twofold, so no band's spins are split.", "The remaining notes are on the crystal's structure and ground state.", "r²SCAN puts Cu's and Ag's filled d levels too high, so such a compound's gap is typically 1 to 2 eV too narrow, and can close."], "values": {"r²SCAN_gap_without_the_coupling_eV": 2.07, "r²SCAN_gap_with_the_coupling_eV": 2.03, "valence_top_at": "Γ", "conduction_bottom_at": "Γ", "valence_spin_splitting_meV": 0, "valence_spin_splitting_coefficient_α_eV_Å": 0, "conduction_spin_splitting_meV": 0, "conduction_spin_splitting_coefficient_α_eV_Å": 0}, "structure": {"origin_choice": 2, "cell": {"a": 6.485, "c": 11.709}, "sites": [["Ag", "8c", 0, 0, 0], ["Ba", "4b", 0, 0.25, 0.625], ["F", "16f", 0.1575, 0.0581, 0.8067]], "relaxed_in": "r²SCAN", "starting_structure": "a calculated one from the Alexandria database"}, "ground_state": {"method": "r²SCAN", "program": "dft", "energy_above_hull_meV_per_atom": 46, "magnetic_order": "none"}, "notes_on_the_results": {"notes": ["Without the coupling, neither edge is a threefold level that lies clear of the other bands, so no split-off energy is given."]}, "run_times": {"this_property": ["r²SCAN+SOC single point with band energies (14 atoms, 36 k-points, with a search for the band edges over many further k-points): 11 s on 16 vCPUs (AMD EPYC)."]}}